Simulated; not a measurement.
{"formula": "MgCdTe2", "space_group": "Pmn2_1", "property": "point defect", "of": {"defect": "In on Cd's site"}, "method": {"name": "HSE06 supercell at one k-point, with the atoms held where r²SCAN+rVV10 left them after a search in PBEsol, and corrected for its size", "program": "VASP 6.6.1, with our DFT code for the band gap and the permittivities, and pydefect 0.10.1 for the correction"}, "notes": ["Charges from +1 to −1 were calculated, in a supercell of 48 atoms whose images lie 10.9 Å apart. There, at one mean-value k-point, away from Γ, VASP relaxed eleven defect structures with PBEsol, and then, with r²SCAN+rVV10, the best at each charge that the defect held. A relaxation stops, often at its first step in the second functional, once it is predicted to gain under 4 meV more in the first or 8 meV in the second, and that gain is counted. One that runs out of steps may have up to 50 meV left. The size correction (after Kumagai and Oba) uses a static permittivity of 8.4 to 8.8 by axis.", "The remaining notes are on the crystal's structure and ground state.", "The gap in r²SCAN+rVV10 is typically 20 to 30% too narrow, by our tests.", "With spin–orbit coupling a gap in r²SCAN+rVV10 is usually too narrow, so it needn't be nearer the real one than the gap without."], "caution": "Some of these results are doubtful; see the notes after them.", "values": {"host_band_gap_eV": 2.35, "stable_charges": null, "transition_levels": [{"charges": "+1/-1", "above_valence_band_eV": null, "below_conduction_band_eV": null}]}, "structure": {"cell": {"a": 4.587, "b": 7.908, "c": 7.498}, "sites": [["Mg", "2a", 0, 0.0815, 0], ["Cd", "2a", 0, 0.4142, 0.4996], ["Te", "2a", 0, 0.0777, 0.372], ["Te", "2a", 0, 0.4134, 0.8768]], "relaxed_in": "r²SCAN+rVV10", "starting_structure": "a calculated one from the Alexandria database"}, "ground_state": {"method": "r²SCAN+rVV10", "program": "our DFT code", "energy_above_hull_meV_per_atom": 3, "magnetic_order": "none"}, "notes_on_the_results": {"notes": ["VASP then ran HSE06 on four of the defect's structures and on the perfect cell, with the atoms held. Those are the states that were stable in r²SCAN or might become so, and the hybrid hasn't tested any other charge. The valence-band top is the perfect cell's highest level, moved by r²SCAN's step from its k-point to the true top, and the gap of 2.4 eV is HSE06's by our DFT code. These values leave out spin–orbit coupling, which narrows the ground state's gap by 0.22 eV.", "As the Fermi level rises through the gap, the defect's charge seems to go from +1 to −1. (+1/−1) isn't settled: at a charge of 0, the study in r²SCAN, with self-interaction taken out, traps its electron, and the hybrid binds it less than that study does, and by under 0.6 eV if at all, on a structure from that study. Whatever that state's energy, the charges +1 and −1 cross 1.96 eV above the valence-band top and 0.39 eV below the conduction-band bottom, so the donor level is at least that deep. The charge of −1 may not be stable at all, since the state at a charge of 0 may lie lower.", "Counting from the valence-band top, the study from r²SCAN+rVV10's energies, in the same gap, has (+1/0) at 1.65 eV; (0/−1) unsettled at 2.13 eV. That study's energy at a charge of 0 isn't plain r²SCAN's, whose self-interaction tends to spread a carrier. The trapped electron's energy is taken from its orbital, as calculated in the same structure without that carrier. Not all of that study's levels are settled.", "At a charge of +1, it has 4 Te at 2.83 Å, where Cd had 4 Te at 2.83 Å. At a charge of −1, it has 3 Te at 2.95 to 3.04 Å and 2 Mg at 3.18 Å, where Cd had 4 Te at 2.83 Å (of which 1 Te is now 4.75 Å away), and lies 2.2 Å off the site.", "With self-interaction taken out, the study in r²SCAN traps an electron 0.70 eV from the conduction-band bottom, at a charge of 0. Methods can differ by half an eV or more on such a carrier, even on one structure.", "These further numbers aren't settled. A state at a charge of 0 isn't counted, since a carrier is bound less than in r²SCAN with its self-interaction taken out. If it is counted, then by HSE06's own states, at +1, 0 and −1, the metastable (+1/0) lies 0.39 eV below the conduction-band bottom.", "At a charge of −1 it has moved so far that it is really an interstitial beside a vacancy. Only the nearest neighbours are listed, so longer bonds may be left out.", "Another form of this crystal is 1 meV per atom lower, so this one may be unstable to a distortion that this supercell can't hold."], "on_the_method": {"known_error": "Twenty donors' levels were 0.13 eV from measured ones on average, but the eight deeper than 0.1 eV were 0.3 off and the worst 1.2."}}, "run_times": {"this_property": ["Our DFT code, r²SCAN single point, 2 runs (8 atoms): 7 s (45 k-points) and 14 s (144 k-points) on 4 vCPUs (AMD EPYC).", "Our DFT code, r²SCAN single point with band energies, 2 runs (8 atoms, 45 k-points): 6 s (bands at 4 k-points) and 11 s (bands at 48 k-points) on 4 vCPUs (AMD EPYC).", "Our DFT code, HSE06 single point with band energies (8 atoms, 45 k-points, bands at 2 k-points): 65 s on 16 vCPUs (AMD EPYC).", "Our DFT code, r²SCAN single point with band energies (8 atoms, 72 k-points, bands at 4 k-points): 13 s on 4 vCPUs (AMD EPYC).", "Our DFT code, r²SCAN DFPT Γ-point phonons, permittivity and Born charges with their ground state (8 atoms, 54 k-points, further k-points of its own for the field's response): 58 s on 16 vCPUs (AMD EPYC).", "pydefect, finite-size charge corrections, 17 runs: 2 to 3 s each on 4 vCPUs (AMD EPYC), summing to 40 s.", "Its runs, timed or not, include those on the perfect crystal, and the semilocal search for the defect's structures."]}}